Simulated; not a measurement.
{"formula": "Sr5Nb4O15", "space_group": "P-3m1", "property": "spin–orbit splittings at the band edges", "method": {"name": "r²SCAN with spin–orbit coupling", "program": "dft", "known_error": "In our tests on 11 semiconductors with no atom heavier than tellurium, r²SCAN's split-off energies were typically 5% under the measured ones (in Carrier and Wei, arXiv:cond-mat/0403409), while its gaps are usually too narrow, and its spin splittings have had only one test against measurement (Sakano et al., arXiv:1205.3005)."}, "notes": ["The bands, and so the gap, were made self-consistent with spin–orbit coupling, with no atom moved.", "The crystal has an inversion, which with time reversal keeps every level twofold, so no band's spins are split.", "The remaining notes are on the crystal's structure and ground state.", "In a wide-gap oxide of Ti, V, Nb, Ta, Mo or W, the gap in r²SCAN is typically 0 to 15% below the measured edge of absorption, by our tests."], "caution": "Some of these results are doubtful; see the notes after them.", "structure": {"cell": {"a": 5.666, "c": 11.502}, "sites": [["Sr", "1a", 0, 0, 0], ["Sr", "2d", "1/3", "2/3", 0.2183], ["Sr", "2d", "1/3", "2/3", 0.5629], ["Nb", "2c", 0, 0, 0.321], ["Nb", "2d", "1/3", "2/3", 0.894], ["O", "3e", 0.5, 0, 0], ["O", "6i", 0.1656, 0.8344, 0.8062], ["O", "6i", 0.169, 0.831, 0.3917]], "relaxed_in": "r²SCAN", "starting_structure": "a guess, made by putting other elements into another crystal's structure, and relaxing or resizing it with learned potentials"}, "values": {"r²SCAN_gap_without_the_coupling_eV": 3.14, "r²SCAN_gap_with_the_coupling_eV": 3.13, "valence_top_at": "A", "conduction_bottom_at": "Γ", "valence_spin_splitting_meV": 0, "valence_spin_splitting_coefficient_α_eV_Å": 0, "conduction_spin_splitting_meV": 0, "conduction_spin_splitting_coefficient_α_eV_Å": 0}, "measured": ["Measured on Sr5Nb4O15 (P-3c1): band gap 4.04 eV (powder, diffuse reflectance onset).", "Measured on Sr5Nb4O15 (P-3c1): optical gap 4.04 eV (at an unstated temperature, from the onset of diffuse reflectance, on a powder)."], "ground_state": {"method": "r²SCAN", "program": "dft", "energy_above_hull_meV_per_atom": 15, "magnetic_order": "none"}, "notes_on_the_results": {"notes": ["Without the coupling, the conduction edge at Γ has three levels within 127 meV. With it, the second pair of levels there lies 121 meV higher than the first, and the third 186 meV higher. The closest fit to one threefold level has a split-off energy of 89 meV, with the reverse of the coupling's sign in p orbitals. That doesn't count as a value, since unrelated levels can fit an energy so far under their spread by chance.", "Without the coupling, the valence edge isn't a threefold level that lies clear of the other bands, so it gets no split-off energy.", "The remaining notes are on the crystal's structure and ground state.", "The crystal lies 15 meV per atom above another structure of this formula, a measured one (COD 8101224) in space group P-3c1."]}, "run_times": {"this_property": ["r²SCAN+SOC single point with band energies (24 atoms, 36 k-points, with a search for the band edges over many further k-points): 20 s on 16 vCPUs (AMD EPYC)."]}}